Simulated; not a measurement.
{"formula": "Y2CoGa8", "space_group": "P4/mmm", "property": "surface energy and work function", "of": {"face": "(1 0 1)", "termination": "half a plane of Ga, with Ga at 0.45 Å and Y at 0.76 Å beneath it as cut"}, "method": {"name": "r²SCAN on a slab", "program": "dft"}, "notes": ["The cut leaves half of one plane on each side, and a face that ends in a whole plane can have very different values.", "The cut breaks 22.2 Ga–Ga (2.54 to 3.03 Å), 20.2 Y–Ga (2.97 to 3.00 Å) and 4.0 Co–Ga (2.46 Å) bonds per nm², for the two new faces together.", "The slab is bare and stoichiometric. A learned potential (PET-OMat) chose its cut and starting positions, from which r²SCAN relaxed it.", "The remaining notes are on the crystal's structure and ground state.", "r²SCAN puts the magnetic metals Cr, Fe and Co too low in energy beside many of their compounds, so one that has been made can seem unstable, most of all where that element is among its competing phases."], "caution": "Some of these results are doubtful; see the notes after them.", "values": {"surface_energy_J_per_m2": null, "work_function_eV": null}, "structure": {"cell": {"a": 4.206, "c": 11.024}, "sites": [["Y", "2g", 0, 0, 0.3055], ["Co", "1a", 0, 0, 0], ["Ga", "2e", 0, 0.5, 0.5], ["Ga", "2h", 0.5, 0.5, 0.3017], ["Ga", "4i", 0, 0.5, 0.1151]], "relaxed_in": "r²SCAN", "starting_structure": "a calculated one from the Materials Project", "slab": {"atoms": 66, "thickness_A": 11.8, "surface_cell": {"a": 8.41, "b": 11.8, "gamma": 90.0}}}, "ground_state": {"method": "r²SCAN", "program": "dft", "energy_above_hull_meV_per_atom": 21, "magnetic_order": "none"}, "notes_on_the_results": {"notes": ["More than 3.5 Å below the face, neighbouring atoms move 0.6 Å against each other as the slab relaxes, so it may no longer be a piece of this crystal. So its figures are unreliable, and none is given as a value."], "on_the_method": {"known_error": "None applies, since it gives no value."}}, "run_times": {"this_property": ["The learned potential PET-OMat, first guess at the structure, which DFT may not use (11 atoms): 8 s on 4 vCPUs (Intel Xeon).", "The learned potential PET-OMat, screening and relaxations of candidate slabs, 3 runs (at most 112 atoms): from 48 s (1 face) to 6.2 min (12 faces) on 16 vCPUs, summing to 10 min.", "r²SCAN relaxation in a fixed cell, 4 runs (cell with vacuum): from 47 s (33 atoms, 36 k-points, 5 steps) to 4.9 min (66 atoms, 20 k-points, 13 steps) on 16 vCPUs (AMD EPYC), summing to 8.3 min.", "r²SCAN single point, 8 runs: from 23 s (11 atoms, 1,105 k-points) to 1.7 min (66 atoms, 35 k-points, cell with vacuum) on 16 vCPUs (AMD EPYC), summing to 6.7 min.", "Together these used 6.7 vCPU-hours.", "These runs were for 4 cuts of its faces together."]}}